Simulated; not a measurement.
{"formula": "Na3MnNp2Se6", "space_group": "C2/m", "property": "Bader charges", "method": {"name": "r²SCAN+rVV10, with Bader's analysis of the density", "program": "our DFT code", "known_error": "In our tests on over 100 crystals, our DFT code's and VASP's mean charges of an element differed by 0.01 e in the median, and by about 0.3 e at most, in perchlorates, where our DFT code's match a calculation with all the electrons."}, "notes": ["Sites are numbered by element in the order of the structure's list, and are given only where an element's atoms differ by 0.05 e or more.", "A range is over the atoms of one site, which the magnetic order or its distortion makes unlike.", "A Bader charge is not an oxidation state: in a salt it's usually smaller, and in an alloy it also counts how the atoms share the space.", "Our own script averages the atoms' charges, and gives any maximum of the density on a bond between two like atoms of a non-metal or metalloid to those atoms.", "The values leave out spin–orbit coupling.", "The remaining notes are on the crystal's structure and ground state.", "A partly filled 5f shell has several states in r²SCAN, and a calculation can end in one that is up to 0.1 eV per atom above the lowest, with another gap and another ranking of the magnetic orders.", "The ground state's moments on neptunium are the spins alone, without the orbital moments that spin–orbit coupling brings. The real moments on neptunium, and their order, may be quite different, or they may vanish.", "r²SCAN puts the filled 5f levels of neptunium too high and the empty ones too low, so the real gap may be much wider than r²SCAN's.", "r²SCAN+rVV10 can choose the wrong magnetic order, or give one to a crystal that really has none."], "caution": "The crystal's structure or ground state is in some doubt; see the notes after the results.", "values": {"mean_charges_e": {"Na": 0.86, "Mn": 1.21, "Np": 1.84, "Se": -1.24}, "charges_of_unlike_sites_e": {"Np": {"from": 1.81, "to": 1.88}}, "mean_basin_volumes_Å3": {"Na": 9.5, "Mn": 13.3, "Np": 20.9, "Se": 35.8}}, "structure": {"cell": {"a": 7.095, "b": 12.293, "c": 7.24, "beta": 109.08}, "sites": [["Na", "2a", 0, 0, 0], ["Na", "4g", 0, 0.3327, 0], ["Mn", "2d", 0, 0.5, 0.5], ["Np", "4h", 0, 0.1666, 0.5], ["Se", "4i", 0.2532, 0, 0.7297], ["Se", "8j", 0.2387, 0.3381, 0.7303]], "relaxed_in": "r²SCAN+rVV10", "starting_structure": "a calculated one from the Alexandria database"}, "ground_state": {"method": "r²SCAN+rVV10", "program": "our DFT code", "energy_above_hull_meV_per_atom": 9, "magnetic_order": "ferromagnetic", "kind_of_order_is_decided_in_this_method": false}, "notes_on_the_results": {"notes": ["The remaining notes are on the crystal's structure and ground state.", "The magnetic order is undecided, since the lowest states are too close to rank with confidence.", "The gap depends on the order: in r²SCAN+rVV10 and on the same k-points, another state, with a net moment of 2.0 μB per formula unit, has a gap that is 0.07 eV narrower.", "A distortion to a lower symmetry shifts atoms by up to 0.04 Å, which is averaged out in the structure that is given."]}, "run_times": {"this_property": ["Our DFT code, r²SCAN+rVV10 single point with Bader charges (12 atoms, 180 k-points, spin-polarised): 3.8 min on 16 vCPUs (Intel Xeon)."]}}